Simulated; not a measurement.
{"formula": "Mg2IrAu", "space_group": "P4/mmm", "property": "Mössbauer parameters", "of": {"nucleus": "197Au"}, "method": {"name": "r²SCAN", "program": "dft", "known_error": "Those of linear gold(I) were 11 to 38% too small, and those of square-planar gold(III) up to 1.9 mm/s off, most of all where the measured one is near zero."}, "notes": ["Spin–orbit coupling is left out, which can move the gradients at and beside Ir and Au. In our tests it moved some heavy elements' by next to nothing, and Bi's in Bi₂Se₃ by over half.", "The line was fitted to shifts from −1.47 to +2.45 mm/s, so one outside that range may be further off."], "caution": "The crystal's structure or ground state is in some doubt; see the notes after the results.", "structure": {"cell": {"a": 3.234, "c": 6.068}, "sites": [["Mg", "2g", 0, 0, 0.2337], ["Ir", "1c", 0.5, 0.5, 0], ["Au", "1d", 0.5, 0.5, 0.5]], "relaxed_in": "r²SCAN", "starting_structure": "a calculated one from the Alexandria database"}, "values": {"sites": {"Au": {"isomer_shift_mm_per_s": null, "quadrupole_splitting_mm_per_s": -2.59, "Vzz_1e21_V_per_m2": -24.4, "asymmetry": 0, "Vzz_axis": "along c (towards a neighbouring Ir)"}}}, "ground_state": {"method": "r²SCAN", "program": "dft", "energy_above_hull_meV_per_atom": 0, "magnetic_order": "none"}, "notes_on_the_results": {"notes": ["The parameters are for atoms at rest. Velocities are for the γ ray of 77.3 keV. The splitting has the sign of eQVzz, for the ground level's tabulated quadrupole moment Q of +547 mb (Stone, IAEA, INDC(NDS)-0833, 2021).", "At Au the isomer shift comes out as +4.40 mm/s.", "By Löwdin's projections in the DFT code, Au's d orbitals hold 9.80 electrons, and dxy + dx²−y² − (dxz + dyz)/2 − dz² is +0.04, with z along the axis of Vzz. These counts move charge from anions to cations, so they compare only between sites with like neighbours, and to about 0.03 electron. A positive imbalance makes Vzz more positive, but uneven p orbitals, which aren't counted, often outweigh it.", "The isomer shift is against a source in Pt, from the density at the nucleus by a straight line that is fitted to the measured shifts of 12 sites. It misses those by nearly a fifth of their range, so the shift isn't given as a value.", "The remaining notes are on the crystal's structure and ground state.", "Learned potentials relaxed some other structures of this formula and put them higher, and DFT didn't calculate them, so one may still be lower."]}, "run_times": {"this_property": ["r²SCAN single point with electric field gradients (4 atoms, 16,250 k-points): 91 s on 4 vCPUs (Intel Xeon).", "r²SCAN single point with electric field gradients on a coarser k-mesh as a check (4 atoms, 6,084 k-points): 28 s on 4 vCPUs (Intel Xeon).", "r²SCAN single point (4 atoms, 3,388 k-points): 18 s on 4 vCPUs (AMD EPYC).", "Together these used 9.1 vCPU-minutes."]}}